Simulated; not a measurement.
{"formula": "Y12Ni5In", "space_group": "Immm", "property": "electric field gradients and quadrupole couplings", "method": {"name": "r²SCAN", "program": "our DFT code", "known_error": "In our tests on 74 crystals, 83 quadrupole couplings of various elements lay typically 10% from the measured ones, and within 25% four times in five, though small ones can be far off."}, "notes": ["The gradients are for atoms at rest. Vzz is the tensor's principal value of largest size. A coupling is the size of eQVzz/h, for the isotope's tabulated quadrupole moment Q (Stone, IAEA, INDC(NDS)-0833, 2021). A site's number counts its element's sites in the structure's order.", "Spin–orbit coupling is left out, which can move the gradients at and beside In. In our tests it moved some heavy elements' by next to nothing, and Bi's in Bi₂Se₃ by over half."], "caution": "Some of these results are doubtful; see the notes after them.", "values": {"sites": {"Y1": {"Vzz_1e21_V_per_m2": 3.64, "asymmetry": 0.39}, "Y2": {"Vzz_1e21_V_per_m2": 0.98, "asymmetry": 0.54}, "Y3": {"Vzz_1e21_V_per_m2": -5.84, "asymmetry": 0.01}, "Ni1": {"Vzz_1e21_V_per_m2": -6.01, "asymmetry": 0.29, "isotope": "61Ni", "quadrupole_coupling_size_MHz": 23.6, "highest_NQR_line_MHz": 11.9}, "Ni2": {"Vzz_1e21_V_per_m2": 8.52, "asymmetry": 0.67, "isotope": "61Ni", "quadrupole_coupling_size_MHz": 33.4, "highest_NQR_line_MHz": 17.9}, "Ni3": {"Vzz_1e21_V_per_m2": 6.49, "asymmetry": 0.95, "isotope": "61Ni", "quadrupole_coupling_size_MHz": 25.4, "highest_NQR_line_MHz": 14.5}, "In": {"Vzz_1e21_V_per_m2": 2.97, "asymmetry": 0.57, "Vzz_axis": "along b", "isotope": "115In", "quadrupole_coupling_size_MHz": 55.4, "highest_NQR_line_MHz": 8.98}}}, "structure": {"cell": {"a": 9.41, "b": 9.636, "c": 9.882}, "sites": [["Y", "8l", 0, 0.1909, 0.2093], ["Y", "8m", 0.3057, 0, 0.3239], ["Y", "8n", 0.2976, 0.1827, 0], ["Ni", "2a", 0, 0, 0], ["Ni", "4g", 0, 0.3663, 0], ["Ni", "4j", 0.5, 0, 0.1229], ["In", "2c", 0.5, 0.5, 0]], "relaxed_in": "r²SCAN", "starting_structure": "a calculated one from the Alexandria database"}, "ground_state": {"method": "r²SCAN", "program": "our DFT code", "energy_above_hull_meV_per_atom": 0, "magnetic_order": "none"}, "notes_on_the_results": {"notes": ["By Löwdin's projections, In's p orbital along the axis of Vzz holds 0.98 electrons, and the two across it 0.95 each on average. These counts move charge from anions to cations, so they compare only between sites with like neighbours, and to about 0.03 electron. In our tests an imbalance of under 0.2 electron followed the gradient poorly.", "The gradient at Ni1, Ni2 and Ni3 is less sure than the known error says. In our repeats of gradients over 0.3 × 10²¹ V/m² that passed our other checks, our DFT code's and VASP's sizes differed by over a quarter at 17 of 48 sites of Ni and 12 of 44 of Ir, against 4% of all others.", "At Y1, Y2, Y3, Ni1, Ni2 and Ni3, a coarser mesh of k-points may change the gradient by up to a quarter, or by 0.04 × 10²¹ V/m² where it is small.", "Where the asymmetry is near 1, Vzz's sign and axis say little."]}, "run_times": {"this_property": ["Our DFT code, r²SCAN single point with electric field gradients, 2 runs (18 atoms): 22 s (6×6×6 k-mesh) and 46 s (500 k-points) on 16 vCPUs (AMD EPYC).", "Our DFT code, r²SCAN single point (18 atoms, 6×6×6 k-mesh): 35 s on 16 vCPUs (AMD EPYC).", "Together these used 27 vCPU-minutes."]}}